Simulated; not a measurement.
{"formula": "Sc8Ni2Zn", "space_group": "C2/m", "property": "altermagnetism and spin splitting", "method": {"name": "r²SCAN", "program": "dft", "known_error": "Its classing of a given order agreed with a second analysis for all 137 antiferromagnets in our tests, so it is as sure as the calculated order and structure."}, "notes": ["The remaining notes are on the crystal's structure and ground state.", "r²SCAN can give a metal moments that are too large, or that the real one lacks, and can choose the wrong order."], "structure": {"cell": {"a": 16.4, "b": 3.313, "c": 8.579, "beta": 100.75}, "sites": [["Sc", "4i", 0.159, 0, 0.5078], ["Sc", "4i", 0.1769, 0, 0.8879], ["Sc", "4i", 0.3652, 0, 0.8217], ["Sc", "4i", 0.4729, 0, 0.3092], ["Ni", "4i", 0.258, 0, 0.2769], ["Zn", "2a", 0, 0, 0]], "relaxed_in": "r²SCAN", "starting_structure": "a calculated one from the Alexandria database"}, "values": {"is_altermagnet": false, "largest_spin_moment_within_a_sphere_μB": 0.39}, "ground_state": {"method": "r²SCAN", "program": "dft", "energy_above_hull_meV_per_atom": 87, "magnetic_order": "antiferromagnetic"}, "notes_on_the_results": {"notes": ["In the calculated order, spins are parallel out to 4.63 Å, and opposed in all of the Sc4–Sc4 pairs at 5.54 Å and in all at 6.46 Å. That leaves out the Sc atoms with smaller moments. An element's sites are numbered as they come in the structure. The real crystal's pattern can be another.", "It isn't an altermagnet, since a translation takes one spin's atoms to the other's, which makes the two spins' bands the same at every k-point. None of the orders that were searched is one."]}}